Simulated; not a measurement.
{"formula": "Cr2AlC", "space_group": "P6_3/mmc", "property": "relaxed structure and ground state", "method": {"name": "SCAN", "program": "VASP 6.6.1", "in_general": "The crystal is relaxed with density functional theory in VASP, a plane-wave PAW code, using SCAN, a meta-GGA functional, with spin. DFT starts from a learned potential's guess (PET-MAD or PET-OMat) where that lies near the starting structure, and from the starting structure too where the guess goes far. A few collinear magnetic orders are tried wherever a moment survives, and the relaxation keeps the starting symmetry unless such an order lowers it. All this is at 0 K, for perfectly ordered crystals, without zero-point energy, spin–orbit coupling, a Hubbard U or long-range dispersion forces. VASP gives the energies, forces and stresses, and our own optimiser moves the atoms and the cell, with the stress corrected for the finite cutoff."}, "caution": "Some of these results are doubtful; see the notes after them.", "structure": {"cell": {"a": 2.846, "c": 12.735}, "sites": [["Cr", "4f", "1/3", "2/3", 0.586], ["Al", "2c", "1/3", "2/3", 0.25], ["C", "2a", 0, 0, 0]], "relaxed_in": "SCAN", "starting_structure": "a calculated one from the Materials Project", "before_relaxation": {"space_group": "P6_3/mmc", "cell": {"a": 2.825, "c": 12.601}, "sites": [["Cr", "4f", "1/3", "2/3", 0.5851], ["Al", "2c", "1/3", "2/3", 0.25], ["C", "2a", 0, 0, 0]]}}, "values": {"volume_Å3_per_atom": 11.17, "density_g_per_cm3": 5.32, "formation_energy_eV_per_atom": -0.126, "band_gap_eV": 0.0, "magnetic_order": "antiferromagnetic", "net_spin_moment_μB_per_formula_unit": 0.0, "largest_atomic_spin_moment_μB": 1.29}, "notes_on_the_results": {"notes": ["Relaxed Cr₂AlC: space group P6_3/mmc, 8 atoms in the primitive cell, 11.17 Å³ per atom, 5.32 g/cm³", "Neighbours: Cr has 3 C at 1.97 Å, 3 Al at 2.66 Å and 9 Cr (3 at 2.74 and 6 at 2.85 Å). Al has 6 Cr at 2.66 Å and 6 Al at 2.85 Å [anticuboctahedron]. C has 6 Cr at 1.97 Å [CCr₆ octahedron].", "Formation energy: −0.126 eV per atom, from antiferromagnetic bcc Cr (space group Im-3m), fcc Al (space group Fm-3m) and graphite (space group P6_3/mmc).", "Magnetism: antiferromagnetic, with no net moment. Spins are opposed in 2/3 of the Cr–Cr pairs at 2.74 Å and in 2/3 at 2.85 Å. The spins form alternating (110) layers, 1.4 Å apart. The moments within atomic spheres, whose radii are about 0.4 of each atom's shortest bond and so grow with it, are Cr ±1.29, C ±0.10 μB.", "This is the lowest state found from 16 collinear starts. On the structure relaxed from parallel spins, rougher runs with fewer k-points give the states these energies in meV per Cr, by the share of Cr–Cr pairs that are opposed: this order (2/3 at 2.69 Å and none at 4.17 Å), −51; 1/3 at 2.69 Å and none at 4.17 Å (0.9 μB on Cr), −21; parallel (0.8 μB on Cr), 0; all at 2.69 Å and none at 4.17 Å (1.0 μB on Cr), +30. With each relaxed and with the full k-points, this state lies 69 meV per Cr below parallel spins. The list leaves out further states, from +62 up.", "This order shifts atoms by up to 0.04 Å, which is averaged out in the structure above.", "Band gap (SCAN): none, so it is a metal. The density of states at the Fermi level, averaged over about 0.1 eV, is 0.42 per eV per atom."]}, "run_times": {"this_calculation": ["VASP, SCAN single point, 14 runs (8 atoms, light settings): from 2.1 min (363 k-points) to 82 min (363 k-points, spin-polarised) on 4 vCPUs (AMD EPYC), summing to 3.3 h.", "VASP, SCAN single point, 10 runs (spin-polarised): from 5.1 min (8 atoms, 784 k-points) to 15 min (16 atoms, 294 k-points) on 16 vCPUs, summing to 91 min.", "The learned potential PET-OMat, finite-difference Hessian to precondition DFT's relaxation, 6 runs: from 7 s (8 atoms) to 13 s (16 atoms) on 4 vCPUs, summing to 63 s.", "VASP, SCAN relaxation, 5 runs (spin-polarised): from 8.4 min (8 atoms, 363 k-points, 3 steps) to 27 min (16 atoms, 108 k-points, 5 steps) on 16 vCPUs (AMD EPYC), summing to 86 min.", "VASP, SCAN relaxation (16 atoms, 294 k-points, spin-polarised, 3 steps): 21 min on 32 vCPUs (AMD EPYC).", "VASP, SCAN single point with band energies (16 atoms, 294 k-points, bands at 138 k-points, spin-polarised): 28 min on 16 vCPUs (AMD EPYC).", "Together these used 79 vCPU-hours."]}}